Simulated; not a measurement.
{"material": "amorphous Al₉₅Sr₅ oxide", "nominal_atomic_percent": {"Al": 38.38, "O": 59.6, "Sr": 2.02}, "how_its_cells_were_made": "The learned potential PET-MAD-S 1.6 cooled 6 melts of about 99 atoms (starting temperature 3000 to 3600 K) at 67 to 79 K/ps, with its pressure corrected to DFT's, to 45% of their starting temperature, and then to 300 K in a few ps. VASP, in r²SCAN+rVV10 without spin, then relaxed each glass's atoms and volume at 0 K. Springs kept the hot anions from pairing. So fast a quench leaves more disorder than a real glass has, and the composition may really crystallise or unmix.", "cell": "Number 4 of 6. One cell's values scatter about the glass's.", "atoms_in_the_cell": {"Al": 38, "O": 59, "Sr": 2}, "structure": {"method": "A learned potential's quench, last relaxed in r²SCAN+rVV10 by our DFT code.", "cubic_cell_side_angstrom": 10.317, "positions_angstrom": {"Al": [[9.29, 0.12, 7.3], [3.81, 7.96, 1.79], [2.87, 5.84, 4.67], [7.38, 1.43, 5.68], [0.08, 3.08, 6.9], [0.62, 1.34, 1.47], [6.56, 8.66, 3.67], [4.46, 4.93, 2.06], [9.16, 3.37, 2.21], [6.04, 9.16, 0.63], [2.09, 0.3, 5.7], [1.22, 8.06, 7.48], [3.23, 3.03, 6.26], [1.49, 4.95, 1.8], [9.99, 5.12, 4.69], [8.72, 8.51, 9.14], [3.47, 1.27, 3.51], [1.04, 2.4, 3.93], [1.16, 8.76, 0.18], [4.77, 1.0, 7.34], [6.75, 4.06, 0.74], [6.71, 6.68, 8.65], [7.03, 3.98, 3.72], [9.51, 10.31, 3.99], [3.53, 8.48, 5.09], [3.9, 8.51, 8.91], [5.88, 8.99, 6.54], [6.42, 3.8, 6.68], [2.16, 4.08, 8.93], [4.66, 5.49, 9.88], [9.05, 3.53, 9.72], [7.04, 1.16, 9.52], [7.39, 6.44, 5.58], [1.19, 7.64, 3.11], [4.29, 5.75, 7.14], [6.73, 1.25, 2.62], [0.92, 1.46, 9.24], [9.68, 5.86, 7.69]], "O": [[2.1, 1.44, 2.39], [1.75, 3.58, 7.23], [3.68, 4.83, 8.56], [5.33, 8.66, 4.91], [6.06, 5.29, 7.54], [5.61, 8.41, 2.19], [0.51, 6.33, 2.14], [10.08, 2.26, 0.1], [3.03, 1.23, 6.86], [1.11, 6.15, 4.59], [1.96, 8.92, 6.14], [0.97, 6.39, 7.64], [3.64, 7.0, 6.06], [8.72, 0.26, 5.66], [6.14, 4.91, 2.52], [9.69, 1.46, 2.75], [6.9, 2.26, 4.24], [0.1, 1.43, 7.67], [7.57, 10.1, 3.37], [8.73, 4.56, 3.51], [9.8, 8.37, 0.18], [5.41, 1.1, 8.95], [6.89, 7.62, 6.91], [1.13, 0.22, 0.15], [7.42, 2.81, 1.99], [4.82, 3.89, 0.63], [6.19, 0.39, 6.38], [2.74, 2.48, 4.6], [9.71, 4.13, 8.21], [8.75, 4.5, 0.82], [0.63, 3.55, 2.52], [7.83, 2.72, 6.76], [7.56, 7.31, 4.07], [9.02, 5.81, 6.03], [3.28, 10.15, 4.45], [6.46, 5.58, 10.1], [4.48, 9.38, 7.53], [4.78, 7.0, 8.71], [7.01, 8.25, 9.8], [9.96, 8.89, 7.74], [4.31, 9.1, 0.22], [7.41, 2.88, 9.67], [8.19, 0.05, 8.7], [3.67, 4.68, 5.76], [0.69, 0.87, 4.83], [3.09, 7.49, 3.61], [1.66, 4.77, 0.11], [2.09, 8.4, 1.61], [4.99, 2.73, 6.73], [2.13, 8.47, 8.99], [10.29, 8.84, 3.46], [2.98, 4.89, 2.97], [0.11, 3.45, 5.18], [6.63, 4.84, 5.21], [6.73, 0.45, 0.85], [4.96, 1.32, 2.67], [4.09, 6.36, 1.05], [8.54, 6.71, 8.67], [2.32, 2.38, 9.41]], "Sr": [[8.54, 6.8, 1.69], [3.98, 1.5, 0.45]]}}, "density": {"method": "The volume that VASP's r²SCAN+rVV10 gave after the learned potential's quench.", "known_error": "It was 4% from the measured density (root mean square) in 45 oxide glasses and dense films.", "g_per_cm3": 3.24}, "thermal_conductivity": {"method": "Calculated by the harmonic theory of Allen and Feldman, in r²SCAN+rVV10 without spin, by our plane-wave PAW DFT code. That relaxed the cell's atoms again at its volume, to 0.003 eV/Å, and found its force constants by perturbation theory, at 500 eV and Γ. They were interpolated to 4×4×4 wavevectors, with the long-ranged forces of the Born charges. A mode's diffusivity sums its couplings to the others by the heat flux, and we gave that sum's delta function a Gaussian's standard deviation of 1.5 meV, which is four spacings of the lower half of the modes. The modes have Bose–Einstein statistics, and the structure is frozen at every temperature. Anharmonicity, the long free paths of sound waves, any electrons' heat and a film's interfaces are left out.", "known_error": "It usually reads low, and it failed its check on films. For about 55 bulk oxide glasses at room temperature, it gave a median 0.8 of the measured value, and 0.65 to 1.1 for eight in ten. About a quarter of those were measured as diffusivities, which we multiplied by our own heat capacities. For 19 oxide and nitride films the median was 0.8 too, but that range was 0.5 to 1.6, and it predicted the changes between one laboratory's films no better than assuming none. In–Zn and In–Ga–Zn oxides read 0.45 to 0.75, and no oxide of Hf or Zr could be checked. Other temperatures are nearly unchecked, and the cold values can be much lower still, as Si₃N₄'s was at 100 K.", "at_300_k_w_per_m_k": 1.45, "along_x_y_and_z_at_300_k_w_per_m_k": [1.41, 1.45, 1.5], "by_temperature_w_per_m_k": {"100 K": 0.564, "150 K": 0.89, "200 K": 1.14, "250 K": 1.32, "300 K": 1.45, "400 K": 1.63, "500 K": 1.73, "600 K": 1.79}}, "dielectric_response": {"method": "Perturbation theory in r²SCAN+rVV10 by our DFT code, on a shifted 2×2×2 mesh, with the ions' part from the harmonic modes at Γ. One soft mode can dominate that part in a cell.", "known_error": "These weren't themselves checked against measurements. In 356 oxide cells both constants were a median 2% above those of a method in VASP, whose static constant erred by about 25% against measured oxides. That one was 1.6 to 1.8 times too high for five of nine films with much La or Zr, and only 0.4 to 0.6 of the four highest measured constants, those of Nb₂O₅, SrTa₂O₆, LaLuO₃ and a bismuth borate.", "electronic_dielectric_constant": 2.82, "static_dielectric_constant": 8.78, "mean_born_charges_e": {"Al": 2.73, "O": -1.85, "Sr": 2.49}}, "run_times": ["r²SCAN+rVV10 relaxation, perturbation theory with a field and Allen–Feldman sums in our DFT code (99 atoms): 353 s on 16 vCPUs (AMD EPYC)."]}